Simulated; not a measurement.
{"formula": "Rb2Zr(PO4)2", "space_group": "P-3", "property": "electric field gradients and quadrupole couplings", "method": {"name": "r²SCAN", "program": "dft", "known_error": "In our tests on 74 crystals, 83 quadrupole couplings of various elements lay typically 10% from the measured ones, and within 25% four times in five, though small ones can be far off."}, "notes": ["The gradients are for atoms at rest. Vzz is the tensor's principal value of largest size. A coupling is the size of eQVzz/h, for the isotope's tabulated quadrupole moment Q (Stone, IAEA, INDC(NDS)-0833, 2021). A site's number counts its element's sites in the structure's order.", "The remaining notes are on the crystal's structure and ground state.", "The gap in r²SCAN is typically 20 to 30% too narrow, by our tests."], "values": {"sites": {"Rb": {"Vzz_1e21_V_per_m2": -2.69, "asymmetry": 0.0, "Vzz_axis": "along c (towards a neighbouring O)", "isotope": "87Rb", "quadrupole_coupling_size_MHz": 8.68, "highest_NQR_line_MHz": 4.34}, "Zr": {"Vzz_1e21_V_per_m2": 1.32, "asymmetry": 0.0, "isotope": "91Zr", "quadrupole_coupling_size_MHz": 5.61, "highest_NQR_line_MHz": 1.68}, "P": {"Vzz_1e21_V_per_m2": -2.82, "asymmetry": 0.0}, "O1": {"Vzz_1e21_V_per_m2": 7.76, "asymmetry": 0.0, "isotope": "17O", "quadrupole_coupling_size_MHz": 4.8, "highest_NQR_line_MHz": 1.44}, "O2": {"Vzz_1e21_V_per_m2": 8.99, "asymmetry": 0.08, "isotope": "17O", "quadrupole_coupling_size_MHz": 5.56, "highest_NQR_line_MHz": 1.67}}}, "structure": {"cell": {"a": 5.303, "c": 9.234}, "sites": [["Rb", "2d", "1/3", "2/3", 0.3454], ["Zr", "1a", 0, 0, 0], ["P", "2d", "1/3", "2/3", 0.8116], ["O", "2d", "1/3", "2/3", 0.6479], ["O", "6g", 0.1117, 0.3608, 0.8695]], "relaxed_in": "r²SCAN", "starting_structure": "a calculated one, made by putting other elements into a structure from the Materials Project or the Crystallography Open Database and relaxing it with the learned potential PET-OMat"}, "ground_state": {"method": "r²SCAN", "program": "dft", "energy_above_hull_meV_per_atom": 0, "magnetic_order": "none"}, "run_times": {"this_property": ["r²SCAN single point with electric field gradients (13 atoms, 196 k-points): 20 s on 4 vCPUs (Intel Xeon)."]}}